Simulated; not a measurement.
{"formula": "MnCO3", "space_group": "R-3c", "property": "effective masses", "method": {"name": "r²SCAN+U without spin–orbit coupling or phonons, as the bare bands' conductivity masses, averaged over each edge's carriers at 300 K", "program": "The DFT code and BoltzTraP2 26.3.1"}, "notes": ["A carrier's mass is the harmonic mean over directions.", "The distance to the next band is the least at one k-point, among the states within 0.1 eV of the edge.", "The moments are held in their order, which a real crystal may have lost at 300 K. Another order, even of nearly the same energy, can halve or double a heavy mass.", "These masses can depend strongly on the U, and with the same U two codes differed by a quarter in one of our tests. Real carriers in such a crystal may hop as small polarons, which are left out.", "Coordinates of k are in the reciprocal axes of the conventional cell.", "The remaining notes are on the crystal's structure and ground state.", "In our tests on oxides of divalent Mn or Ni, the gap in r²SCAN with a U was mostly too narrow, by up to 1.8 eV.", "r²SCAN+U can choose the wrong magnetic order, or give one to a crystal that really has none."], "caution": "Some of these results are doubtful; see the notes after them.", "structure": {"cell": {"a": 4.788, "c": 15.629}, "sites": [["Mn", "6b", 0, 0, 0], ["C", "6a", 0, 0, 0.25], ["O", "18e", 0.2686, 0, 0.25]], "relaxed_in": "r²SCAN+U (U = 1.7 eV on Mn)", "starting_structure": "a measured one from the Crystallography Open Database"}, "values": {"electron_mass_mₑ": 1.5, "electron_masses_by_direction_mₑ": {"in the ab plane": 1.2, "along c": 3.7}, "electron_density_of_states_mass_mₑ": 1.8, "effective_density_of_conduction_states_at_300_K_per_cm3": 5.9e+19, "conduction_bottom_at": "zone-boundary point k = (0, 0, 1.5)", "distance_to_the_next_conduction_band_of_its_spin_eV": 0.21, "hole_mass_mₑ": 3.8, "hole_masses_by_direction_mₑ": {"in the ab plane": 3.0, "along c": 8.4}, "hole_density_of_states_mass_mₑ": 8.3, "effective_density_of_valence_states_at_300_K_per_cm3": 6e+20, "valence_top_at": "zone-boundary point k = (0.5, 0, 0.5)", "distance_to_the_next_valence_band_of_its_spin_eV": 0.09}, "ground_state": {"method": "r²SCAN+U", "program": "dft", "energy_above_hull_meV_per_atom": 0, "magnetic_order": "antiferromagnetic"}, "notes_on_the_results": {"on_the_method": {"known_error": "We have no test on magnets or on bands as narrow as its holes', whose masses depend strongly on the functional and the U, and whose real carriers often hop as small polarons."}}, "run_times": {"this_property": ["r²SCAN+U single point with band energies, 5 runs (10 atoms, 432 k-points, spin-polarised): from 7 s (bands at 135 k-points) to 23 s (bands at 288 k-points) on 16 vCPUs, summing to 85 s.", "BoltzTraP2, band interpolation and Boltzmann transport (10 atoms, 8 bands, 497 irreducible k-points): 13 s on 4 vCPUs (AMD EPYC).", "Together these used 24 vCPU-minutes."]}}